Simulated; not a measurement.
{"formula": "KAmO3", "space_group": "Pm-3m", "property": "electric field gradients and quadrupole couplings", "method": {"name": "r²SCAN", "program": "dft", "known_error": "In our tests on 74 crystals, none a known magnet or with a U, 83 quadrupole couplings lay typically 10% from the measured ones, but small ones can be far off, and in four salts with nearly degenerate d orbitals Fe's Mössbauer splittings were mostly 1.6 to 3 times too large."}, "notes": ["The gradients are for atoms at rest. Vzz is the tensor's principal value of largest size. A coupling is the size of eQVzz/h, for the isotope's tabulated quadrupole moment Q (Stone, IAEA, INDC(NDS)-0833, 2021).", "Spin–orbit coupling is left out, which can move the gradients at and beside Am. In our tests it moved some heavy elements' by next to nothing, and Bi's in Bi₂Se₃ by over half.", "The gradients are those of the magnetic state, whose order, uneven filling of the orbitals or slight distortion can give a site a gradient or an asymmetry that the structure's symmetry forbids. Where it makes a site's atoms differ, the largest is given. An NQR line leaves out the hyperfine field of that order, which would split it.", "The remaining notes are on the crystal's structure and ground state.", "Nearly all the compounds of Am from which the hull is built are copies of like elements' compounds, so a missing competing phase is likelier than usual.", "A partly filled 5f shell has several states in r²SCAN, and a calculation can end in one that is up to 0.1 eV per atom above the lowest, with another gap and another ranking of the magnetic orders. In our tests against measurement, r²SCAN bound trivalent americium too weakly, by about 0.8 eV for each Am atom, and tetravalent by 0.4. So it can make americium divalent where it really isn't.", "r²SCAN puts the filled 5f levels of americium too high and the empty ones too low, so the real gap may be much wider than r²SCAN's, as it was by 1.5 to 2 eV in our tests of three dioxides.", "With spin–orbit coupling a gap in r²SCAN is usually too narrow, so it needn't be nearer the real one than the gap without.", "r²SCAN can choose the wrong magnetic order, or give one to a crystal that really has none."], "caution": "The crystal's structure or ground state is in some doubt; see the notes after the results.", "values": {"sites": {"K": {"Vzz_1e21_V_per_m2": 0.0}, "Am": {"Vzz_1e21_V_per_m2": 0.0}, "O": {"Vzz_1e21_V_per_m2": 7.54, "asymmetry": 0.0, "Vzz_axis": "along ⟨100⟩ (towards a neighbouring Am)", "isotope": "17O", "quadrupole_coupling_size_MHz": 4.67, "highest_NQR_line_MHz": 1.4}}}, "structure": {"cell": {"a": 4.234}, "sites": [["K", "1a", 0, 0, 0], ["Am", "1b", 0.5, 0.5, 0.5], ["O", "3c", 0, 0.5, 0.5]], "relaxed_in": "r²SCAN", "starting_structure": "a guess, made by putting other elements into another crystal's structure, with its cell estimated from like compounds, by learned potentials and a fit to DFT's volumes"}, "ground_state": {"method": "r²SCAN", "program": "dft", "energy_above_hull_meV_per_atom": 3, "magnetic_order": "antiferromagnetic"}, "notes_on_the_results": {"notes": ["Among the atoms of O, Vzz lies along 3 different directions.", "By Löwdin's projections, O's p orbital along the axis of Vzz holds 1.44 electrons, and the two across it 1.68 each on average. These counts move charge from anions to cations, so they compare only between sites with like neighbours, and to about 0.03 electron. In our tests such counts followed large changes of a gradient, but not always those of about 10%.", "The remaining notes are on the crystal's structure and ground state.", "The ground state's moments on americium are the spins alone, without the orbital moments that spin–orbit coupling brings. The real moments on americium, and their order, may be quite different, or they may vanish."]}, "run_times": {"this_property": ["r²SCAN single point with electric field gradients (10 atoms, 7×7×7 k-mesh, spin-polarised): 34 s on 4 vCPUs (Intel Xeon).", "r²SCAN single point (10 atoms, 7×7×7 k-mesh, spin-polarised): 27 s on 4 vCPUs (Intel Xeon).", "Together these used 4.1 vCPU-minutes."]}}